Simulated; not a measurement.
{"formula": "Al5As3Se3", "space_group": "Pmm2", "property": "elastic stiffness", "method": {"name": "r²SCAN, from the stresses under strains of about 1% with the atoms relaxed, at 0 K", "program": "dft", "known_error": "In our tests of r²SCAN on semiconductors and insulators without moments, the bulk modulus was typically 6% from the measured one (167 crystals), and the shear modulus 4%, mostly too high (57)."}, "notes": ["The constants are the independent ones, in Voigt's notation, with x along a and y in the plane of a and b.", "The first three moduli are a polycrystal's, as Hill's means of Reuss's and Voigt's bounds, and they give the sound speeds and the Debye temperature. The hydrostatic bulk modulus is a single crystal's, in the limit of zero pressure. The minimum conductivity is Cahill's estimate of what vibrations alone would carry in the same solid fully disordered, at high temperature, and isn't the crystal's.", "An elastically stable crystal can still have unstable vibrations.", "The remaining notes are on the crystal's structure and ground state.", "The gap in r²SCAN is typically 20 to 30% too narrow, by our tests."], "structure": {"cell": {"a": 3.951, "b": 11.841, "c": 5.663}, "sites": [["Al", "1a", 0, 0, 0], ["Al", "2g", 0, 0.3418, 0.01], ["Al", "2h", 0.5, 0.1692, 0.5038], ["As", "1c", 0.5, 0, 0.255], ["As", "2g", 0, 0.1722, 0.7573], ["Se", "1b", 0, 0.5, 0.768], ["Se", "2h", 0.5, 0.3404, 0.2706]], "relaxed_in": "r²SCAN", "starting_structure": "a calculated one, made by putting other elements into a structure from the Materials Project or the Crystallography Open Database and relaxing it with the learned potential PET-OMat"}, "values": {"bulk_modulus_GPa": 52.5, "shear_modulus_GPa": 30.4, "young_modulus_GPa": 76.4, "poisson_ratio": 0.26, "elastically_stable": true, "elastic_constants_GPa": {"C11": 118, "C12": 13.6, "C13": 35.8, "C22": 110, "C23": 34.4, "C33": 79.0, "C44": 33.6, "C55": 42.6, "C66": 15.1}, "density_g_per_cm3": 3.74, "hydrostatic_bulk_modulus_GPa": 52.4, "bulk_modulus_bounds_GPa": [52.4, 52.7], "shear_modulus_bounds_GPa": [27.6, 33.1], "universal_anisotropy_index": 1.0, "bulk_over_shear_modulus": 1.73, "young_moduli_along_x_y_z_GPa": [102, 94.7, 59.7], "linear_compressibilities_along_x_y_z_per_TPa": [5.49, 6.08, 7.52], "longitudinal_sound_speed_km_per_s": 4.99, "transverse_sound_speed_km_per_s": 2.85, "mean_sound_speed_km_per_s": 3.17, "debye_temperature_K": 326, "minimum_lattice_thermal_conductivity_W_per_m_K": 0.71}, "ground_state": {"method": "r²SCAN", "program": "dft", "energy_above_hull_meV_per_atom": 6, "magnetic_order": "none"}, "run_times": {"this_property": ["r²SCAN relaxation in a fixed cell for the elastic constants, 6 runs (11 atoms, 72 k-points): from 20 s (4 steps) to 26 s (5 steps) on 16 vCPUs (AMD EPYC), summing to 2.4 min.", "r²SCAN relaxation in a fixed cell for the elastic constants (11 atoms, 72 k-points, 3 steps): 35 s on 4 vCPUs (AMD EPYC).", "Together these used 40 vCPU-minutes."]}}